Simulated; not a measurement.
{"step": "C2H5* → CH3CH* + H*", "face": "Mo₃Si(110)", "about": "Part of a network of reactions for the thermal atomic layer deposition of Mo3Si on itself. The slab was cut from the crystal at rev-vdW-DF2's lattice (a = 4.891 Å), and is 6.7 Å thick, with its lowest 44% of atoms held and Si outermost. In rev-vdW-DF2 it had the lowest surface energy of 15 endings of 5 low-index faces that aren't polar, each in its smallest cell, at chemical potentials midway between those of the film's equilibria with its two neighbouring solids. In rev-vdW-DF2's tests of this slab with Cl, CO and an adatom, a finer k-mesh than the energies' moved an energy of adsorption by up to 0.008 eV (0.5%), a wider cell (where the site was the same) by 0.005 eV (0.3%), and more held layers by 0.05 eV (3.1%), where the percentages are of those energies' mean size.", "method": "Plane-wave PAW DFT in our DFT code. rev-vdW-DF2 made the structures and vibrations, from starts that learned potentials proposed, and r²SCAN+rVV10, optB88-vdW and RPBE are single points on those structures. optB88-vdW is close kin to rev-vdW-DF2, so their agreement shows little, and RPBE has no dispersion, so it binds large fragments too weakly. A star marks what is adsorbed. Each fragment is alone in its cell on a clean face, where a film that grows is crowded and rough. Energies are electronic, with no zero-point energy unless they say so. The slab is Mo48Si24, with its lowest 32 atoms held, in a cell of 1.35 nm² by 25 Å, with a dipole correction. Its k-mesh is 2×2 shifted for structures and 3×3 shifted for energies, which are extrapolated from a Gaussian smearing of 0.2 eV. Each energy had a search for lower electronic states. rev-vdW-DF2's also tested for a magnet, and the other methods have spin only where it found one. Wavenumbers are with the slab held still, so by the reduced mass the stretch of a bond to one of its atoms is too low, by up to about half where that atom is much the lighter. Reactants and products are each at their lowest found, and apart, from runs that aren't among those timed here. Atoms count as bonded within 1.22 times the sum of their covalent radii plus 0.1 Å, and hollows of different stacking aren't told apart.", "search": "The learned potential PET-MAD began 18 scans and 40 guesses with the bonds half made, and refined the lowest, which it also tried at 24 other places. Another learned potential climbed from 32 copies of the lowest tops. DFT tried 3 of the lowest paths, and a lower one may exist. Moves between sites and conformers are taken to be faster than the step. One calculator jumped between all these structures, which is the likely cause of any warning on its trajectory's energy.", "known_errors": ["Against 15 barriers of small molecules on Ru, Rh, Ir and NiAl, derived from measurements (three are those of functionals that match molecular beams, one of them RPBE), the mean absolute error was 0.41 eV (46% of the mean size) in rev-vdW-DF2, 0.50 (55%) in r²SCAN+rVV10, 0.35 (39%) in optB88-vdW and 0.16 (18%) in RPBE. On average rev-vdW-DF2 put the 7 from the gas 0.56 eV (77%) too low, the 5 splittings on the surface 0.29 eV (31%) too low and the 3 recombinations 0.28 eV (22%) too high. In rev-vdW-DF2, 29 differences between them of over 0.2 eV (0.87 on average) were 58% off, and 86% had the right sign. So rev-vdW-DF2 missed our pass mark (0.2 eV and 25%, with differences under 50% off and 85% right in sign). RPBE met it. Trends between faces are barely tested. No measured case had a halogen, a precursor or a large ligand, or was on Mo or a silicide.", "A random 162 steps were searched again on PET-MAD alone, about three times as hard and from another seed. In rev-vdW-DF2 its top was over 0.1 eV lower (about 14% of a typical barrier) in 24, and that much higher in 11. Only 10 of the lower ones were converged saddles that lead to the products, and those were at most 0.5 eV lower.", "As a test of the program alone, VASP made r²SCAN+rVV10 single points on the same structures for 1099 steps of smaller fragments without spin. Its barriers differed from our DFT code's by a mean 0.004 eV (0.6% of their mean size), and by at most 0.03."], "outcome": "The top is a saddle that was converged on DFT's forces, with a negative curvature along its mode. DFT relaxations from its two sides gave the structures before and after it. Those could stop at 0.05 eV/Å, so either may be a shelf and no true minimum.", "top_above_the_reactants_eV": {"rev-vdW-DF2": 0.85, "r²SCAN+rVV10": 0.93, "optB88-vdW": 0.93, "RPBE": 1.03, "range": "0.18 eV, 19% of their mean size (0.08 eV without RPBE)"}, "reaction_energy_eV": {"rev-vdW-DF2": 0.62, "r²SCAN+rVV10": 0.67, "optB88-vdW": 0.71, "RPBE": 0.85, "range": "0.23 eV, 32% of their mean size (0.09 eV without RPBE)", "signs": "agree"}, "rates": {"about": "By transition-state theory, at kT/h over the highest in free energy of the top and the two sides, with no tunnelling, diffusion or count of equivalent paths. Where two fragments meet, a constant is per site, and is to be multiplied by both coverages. The adsorbate's atoms vibrate harmonically on a rigid slab, with imaginary modes and those under 50 cm⁻¹ raised to that, which understates the entropy of what is loosely bound.", "°C": [200, 300, 400], "forward": {"rev-vdW-DF2_zero_point_change_to_the_top_eV": -0.16, "rev-vdW-DF2_prefactor_over_the_top_at_300_°C_per_s": "1.5e+12", "log10_rate_constant_per_s": {"rev-vdW-DF2": [4.7, 6.1, 7.0], "r²SCAN+rVV10": [3.8, 5.3, 6.4], "optB88-vdW": [3.9, 5.4, 6.4], "RPBE": [2.8, 4.5, 5.7], "range": [1.9, 1.6, 1.3], "range_without_RPBE": [0.9, 0.8, 0.6]}}, "backward": {"rev-vdW-DF2_zero_point_change_to_the_top_eV": -0.03, "rev-vdW-DF2_prefactor_over_the_top_at_300_°C_per_s": "1.1e+13", "log10_rate_constant_per_s": {"rev-vdW-DF2": [10.9, 11.3, 11.6], "r²SCAN+rVV10": [10.4, 11.0, 11.3], "optB88-vdW": [11.0, 11.4, 11.7], "RPBE": [11.4, 11.7, 12.0], "range": [1.0, 0.7, 0.7], "range_without_RPBE": [0.6, 0.4, 0.4]}}}, "in_rev-vdW-DF2": {"apart": {"C2H5*": "C to 1 Si", "CH3CH*": "C to 1 Mo and 1 Si", "H*": "H to 3 Mo"}, "along_the_path": {"before": {"eV_against_the_top_on_the_structures_mesh": -0.78, "parting_C1–H2_Å": 1.13, "bonded": "C to 1 Si"}, "top": {"eV_against_the_top_on_the_structures_mesh": 0.0, "parting_C1–H2_Å": 1.78, "bonded": "C to 1 Mo and 1 Si; H to 1 Mo"}, "after": {"eV_against_the_top_on_the_structures_mesh": -0.19, "parting_C1–H2_Å": 2.37, "bonded": "C to 1 Mo and 1 Si; H to 1 Mo and 1 Si"}}, "at_the_top": {"bonds_to_the_slab_Å": {"C1–Si(s)": [1.89], "C1–Mo(s)": [2.37], "H2–Mo(s)": [1.77]}, "own_bonds_Å": {"C1–H3": 1.1, "C1–C4": 1.52, "C4–H5": 1.1, "C4–H6": 1.1, "C4–H7": 1.1}, "bader_charge_e": -0.96, "bader_charges_e": {"C1": -0.85, "H2": -0.18, "H3": 0.03, "C4": 0.04, "H5": -0.01, "H6": 0.0, "H7": 0.0}, "work_function_eV": {"clean": 4.7, "with_it": 4.54}, "d_band_centre_of_the_bonded_atoms_when_clean_eV": -0.28, "largest_move_of_a_slab_atom_Å": 0.13, "wavenumbers_cm-1": "826i 92 151 199 275 310 482 542 925 949 1002 1031 1213 1353 1417 1428 1689 2910 2966 2971 2984", "structure_Å": "C1 0.00 0.00 1.45; H2 -1.54 0.82 1.09; H3 0.37 0.98 1.78; C4 -0.44 -0.86 2.62; H5 -0.68 -1.89 2.31; H6 0.36 -0.91 3.38; H7 -1.34 -0.45 3.11; Mo(s) -1.27 0.18 -0.54; Si(s) 1.11 -0.72 0.11"}}, "run_times": ["a search for a fragment's poses with the learned potential PET-MAD (79 atoms): 259 s on 16 vCPUs (Intel Xeon).", "a search for a step's saddles with the learned potential PET-MAD (79 atoms): 980 s on 16 vCPUs (AMD EPYC).", "rev-vdW-DF2 search for a saddle and its ends in our DFT code, with the learned potential PET-MAD choosing the steps (79 atoms): 486 s on 16 vCPUs (AMD EPYC).", "rev-vdW-DF2 relaxation of a slab in our DFT code (72 atoms): 31 s on 16 vCPUs (AMD EPYC).", "rev-vdW-DF2 single point on a slab in our DFT code, with a search for lower electronic states, 3 runs (72 to 79 atoms): 15 to 299 s each on 16 vCPUs (AMD EPYC).", "r²SCAN+rVV10 single point on a slab in our DFT code, with a search for lower electronic states, 2 runs (72 to 79 atoms): 108 to 518 s each on 16 vCPUs (AMD EPYC, Intel Xeon).", "optB88-vdW single point on a slab in our DFT code, with a search for lower electronic states, 2 runs (72 to 79 atoms): 43 to 50 s each on 16 vCPUs (AMD EPYC).", "RPBE single point on a slab in our DFT code, with a search for lower electronic states, 2 runs (72 to 79 atoms): 35 to 81 s each on 16 vCPUs (AMD EPYC).", "searches for saddles and their ends with a learned potential, and not DFT (79 atoms): 16 s on one shared H100.", "rev-vdW-DF2 force constants of an adsorbate by finite differences in our DFT code, 2 runs (79 atoms): 516 to 849 s each on 16 vCPUs (AMD EPYC, Intel Xeon)."]}